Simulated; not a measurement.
{"fragment": "Cl", "formula": "Cl", "covered_by": "N(CH3)2*, 4 in the cell, or 3.4 a nm²", "face": "CoSi(100)", "about": "Part of a network of reactions for the thermal atomic layer deposition of CoSi on itself. The slab was cut from the crystal at rev-vdW-DF2's lattice (a = 4.419 Å), and is 7.5 Å thick, with its lowest 50% of atoms held and Co and Si outermost. In rev-vdW-DF2 it had the lowest surface energy, by only 1 to 3%, of 29 endings of 6 low-index faces that aren't polar, each in its smallest cell, at chemical potentials midway between those of the film's equilibria with its two neighbouring solids. In rev-vdW-DF2's tests of this slab with Cl, CO and an adatom, a finer k-mesh than the energies' moved an energy of adsorption by up to 0.008 eV (0.5%), a wider cell (where the site was the same) by 0.005 eV (0.3%), and more held layers by 0.01 eV (0.7%), where the percentages are of those energies' mean size. The clean slab has no moment in rev-vdW-DF2, but r²SCAN+rVV10 has a magnetic state that is 20 meV an atom lower, which isn't used.", "method": "Plane-wave PAW DFT in our DFT code. rev-vdW-DF2 made the structures and vibrations, from starts that learned potentials proposed, and r²SCAN+rVV10, optB88-vdW and RPBE are single points on those structures. optB88-vdW is close kin to rev-vdW-DF2, so their agreement shows little. RPBE has no dispersion, so it binds large fragments too weakly, to the slab and to each other. A star marks what is adsorbed. Energies are electronic, with no zero-point energy unless they say so. PET-MAD ran with D3 dispersion. The slab is Co48Si48, with its lowest 48 atoms held, in a cell of 1.17 nm² by 25 Å, with a dipole correction. Its k-mesh is 2×2 shifted for structures and 3×3 for energies, which are extrapolated from a Gaussian smearing of 0.2 eV. Each energy had a search for lower electronic states. rev-vdW-DF2's also tested for a magnet, and the other methods have spin only where it found one. In a bond or a structure the slab's atoms are marked (s) and the layer's (l), and z is from the slab's highest atom under the layer alone. Atoms count as bonded within 1.22 times the sum of their covalent radii plus 0.1 Å, and hollows of different stacking aren't told apart. Wavenumbers are with the slab held still, so by the reduced mass the stretch of a bond to one of its atoms is too low, by up to about half where that atom is much the lighter. The layer is held still too, so the stretch of a heavy atom's bond to one of its light atoms can be several times too low. The layer's copies are spectators, and whatever the equation names is added to them. Every structure has that same count, which stay whole on the slab but are arranged anew, and its energy is taken against the layer alone, as its own search arranged it, which needn't be the lowest way. What is added can squeeze the spectators into the rest of a small cell, which can cost more than on a wide face at this coverage. Only a metal atom that is added, bare or in a complex, may bond to spectators, and not if one of its ligands is their like. Any other bond to one counts as another species, and so as another step. Whether such a layer would form, or last at a process's temperature, isn't tested here.", "the_layer_alone_in_rev-vdW-DF2": {"copies_by_their_bonds": {"N to 1 Co and 1 Si": 4}}, "known_errors": ["Against 9 binding energies of H, O and small molecules on Ru, Rh and Ir, derived from measurements, the mean absolute error was 0.33 eV (29% of the mean size) in rev-vdW-DF2, 0.49 (43%) in r²SCAN+rVV10, 0.33 (29%) in optB88-vdW and 0.29 (25%) in RPBE. In rev-vdW-DF2, all of them were too strong. RPBE's error is mostly that of NH₃ and two alkanes, which it binds too weakly or not at all. In rev-vdW-DF2, 7 differences between them of over 0.2 eV (0.61 on average) were 25% off, and 100% had the right sign. So rev-vdW-DF2 missed our pass mark (0.2 eV and 25%, with differences under 50% off and 85% right in sign). Trends between faces are barely tested. No measured case had a halogen, a precursor or a large ligand, or was on Mo or a compound.", "That check is of clean faces. Among spectators only two values were checked, water's binding among O on Ru and CO's barrier to burning among O on Rh (with 0.44 of a layer, against the measured 0.5), and the mean absolute error was 0.18 eV (20% of the mean size) in rev-vdW-DF2, 0.33 (37%) in r²SCAN+rVV10, 0.18 (21%) in optB88-vdW and 0.27 (30%) in RPBE. These are too few for a pass.", "A lower arrangement may exist. A fragment that is no step's reactant has seldom had such a start.", "Of 161 random states and tops on covered faces, a search twice as long from another seed found one lower by over 0.1 eV for 29 (18%), by 1.12 eV at most, and only a higher one for 25. It found one for 1 of the 2 that had none.", "In 14 random cases with no spin in the narrower cells, VASP's r²SCAN+rVV10 gave the saddles' heights over their two ends within 0.008 eV of this program's on average (1.0% of their mean size), and 0.04 eV at worst."], "search": "The learned potential PET-MAD relaxed 68 starts, and then 32 changes to the lowest. Another learned potential relaxed the lowest again. DFT relaxed 4 of the proposed structures.", "reaction": "Cl(g) → Cl*", "its_energy_eV": {"covered": {"rev-vdW-DF2": -3.61, "r²SCAN+rVV10": -3.72, "optB88-vdW": -3.62, "RPBE": -2.84, "range": "0.88 eV, 26% of their mean size (0.11 eV without RPBE)", "signs": "agree"}, "clean": {"rev-vdW-DF2": -3.45, "r²SCAN+rVV10": -3.55, "optB88-vdW": -3.41, "RPBE": -3.01}}, "rise_from_the_clean_face_eV": {"rev-vdW-DF2": -0.16, "r²SCAN+rVV10": -0.17, "optB88-vdW": -0.21, "RPBE": 0.17, "range": "0.38 eV, 214% of their mean size (0.05 eV without RPBE)", "signs": "differ, but only by RPBE's"}, "in_rev-vdW-DF2": {"bonded": "Cl to 1 Co", "bonded_on_the_clean_face": "Cl to 1 Co and 1 Si", "bonds_to_the_slab_Å": {"Cl1–Co(s)": [2.27]}, "bader_charge_e": -0.59, "work_function_eV": {"the_layer_alone": 3.45, "with_it": 3.86}, "wavenumbers_cm-1": "108 143 231", "to_the_nearest_spectators_Å": ["Cl1–H(l) 2.59", "Cl1–H(l) 2.60", "Cl1–H(l) 2.91"], "structure_Å": "Cl1 0.00 0.00 2.13; Co(s) 0.33 0.40 -0.08; H(l) 1.46 2.12 1.79; H(l) -1.18 2.09 3.13; H(l) -0.64 -2.82 1.76"}, "run_times": ["a search for a fragment's layers with the learned potential PET-MAD (168 atoms): 3,840 s on 16 vCPUs (AMD EPYC).", "anneals by molecular dynamics, and relaxations with a learned potential, and not DFT (132 atoms): 106 s on one shared H100.", "relaxations with a learned potential, and not DFT, 2 runs (132 to 133 atoms): 1 s each on one shared H100.", "rev-vdW-DF2 relaxation of a slab in our DFT code, 8 runs (132 to 133 atoms): 79 to 336 s each on 16 vCPUs (AMD EPYC, Intel Xeon).", "rev-vdW-DF2 single point on a slab in our DFT code, with a search for lower electronic states, 3 runs (132 to 133 atoms): 47 to 1,641 s each on 16 vCPUs (Intel Xeon).", "a search for a fragment's poses with the learned potential PET-MAD (97 atoms): 96 s on 16 vCPUs (AMD EPYC).", "a search for a fragment's poses among spectators with the learned potential PET-MAD (133 atoms): 725 s on 16 vCPUs (Intel Xeon).", "r²SCAN+rVV10 single point on a slab in our DFT code, with a search for lower electronic states, 2 runs (132 to 133 atoms): 137 to 159 s each on 16 vCPUs (AMD EPYC).", "optB88-vdW single point on a slab in our DFT code, with a search for lower electronic states, 2 runs (132 to 133 atoms): 78 to 96 s each on 16 vCPUs (AMD EPYC, Intel Xeon).", "RPBE single point on a slab in our DFT code, with a search for lower electronic states, 2 runs (132 to 133 atoms): 49 to 57 s each on 16 vCPUs (AMD EPYC).", "rev-vdW-DF2 force constants of an adsorbate by finite differences in our DFT code (133 atoms): 169 s on 16 vCPUs (Intel Xeon)."]}